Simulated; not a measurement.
{"formula": "BaAg3F6", "space_group": "Cmmm", "property": "band gap", "method": {"name": "HSE06, without phonons or spin–orbit coupling", "program": "dft", "known_error": "We have no test on such magnets, and in our tests on 44 magnetic insulators of 3d metals HSE06 missed the measured gap by 0.7 eV on average."}, "notes": ["Whether the gap is direct is judged in the zone of the magnetic cell, which is twice as large as the crystal's primitive cell and folds its bands.", "The remaining notes are on the crystal's structure and ground state.", "r²SCAN can choose the wrong magnetic order, or give one to a crystal that really has none."], "structure": {"cell": {"a": 7.766, "b": 11.432, "c": 4.081}, "sites": [["Ag", "2a", 0, 0, 0], ["Ag", "4f", 0.25, 0.25, 0.5], ["Ba", "2b", 0.5, 0, 0], ["F", "4j", 0, 0.3591, 0.5], ["F", "8p", 0.1991, 0.1242, 0]], "relaxed_in": "r²SCAN", "starting_structure": "a calculated one from the Alexandria database"}, "values": {"band_gap_eV": 1.42, "gap_type": "direct", "least_direct_gap_eV": 1.42, "sizes_of_the_largest_moments_within_atomic_spheres_μB": {"Ag": 0.55, "F": 0.1}}, "ground_state": {"method": "r²SCAN", "program": "dft", "energy_above_hull_meV_per_atom": 57, "band_gap_eV": 0.39, "magnetic_order": "antiferromagnetic"}, "run_times": {"this_property": ["HSE06 single point with band energies (20 atoms, 3×3×3 k-mesh, bands at 6 k-points, spin-polarised): 50 s on 16 vCPUs (AMD EPYC)."]}}